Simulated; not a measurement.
{"formula": "Mn2ScO5", "space_group": "Pbam", "property": "Bader charges", "method": {"name": "r²SCAN+U (U = 1.7 eV on Mn), with Bader's analysis of the density", "program": "our DFT code", "known_error": "In our tests on over 100 crystals, our DFT code's and VASP's mean charges of an element differed by 0.01 e in the median, and by about 0.3 e at most, in perchlorates, where our DFT code's match a calculation with all the electrons."}, "notes": ["Sites are numbered by element in the order of the structure's list, and are given only where an element's atoms differ by 0.05 e or more.", "A Bader charge is not an oxidation state: in a salt it's usually smaller, and in an alloy it also counts how the atoms share the space.", "Our own script averages the atoms' charges, and gives any maximum of the density on a bond between two like atoms of a non-metal or metalloid to those atoms.", "The remaining notes are on the crystal's structure and ground state.", "In our tests on oxides, the gap in r²SCAN with a U missed measured ones by 0.5 eV on average, and was about as often too wide as too narrow.", "r²SCAN+U can choose the wrong magnetic order, or give one to a crystal that really has none."], "caution": "The crystal's structure or ground state is in some doubt; see the notes after the results.", "values": {"mean_charges_e": {"Mn": 1.92, "Sc": 2.15, "O": -1.2}, "charges_of_unlike_sites_e": {"Mn1": 2.0, "Mn2": 1.84, "O1": -1.28, "O2": -1.14, "O3": -1.18, "O4": -1.2}, "mean_basin_volumes_Å3": {"Mn": 7.4, "Sc": 8.8, "O": 11.6}}, "structure": {"cell": {"a": 7.17, "b": 8.123, "c": 5.606}, "sites": [["Mn", "4e", 0, 0, 0.2471], ["Mn", "4g", 0.0916, 0.3443, 0], ["Sc", "4h", 0.1459, 0.6604, 0.5], ["O", "4f", 0, 0.5, 0.2385], ["O", "4g", 0.1381, 0.9094, 0], ["O", "4h", 0.1585, 0.9273, 0.5], ["O", "8i", 0.1332, 0.1987, 0.2601]], "relaxed_in": "r²SCAN+U (U = 1.7 eV on Mn)", "starting_structure": "a calculated one from the Materials Project"}, "ground_state": {"method": "r²SCAN+U", "program": "our DFT code", "energy_above_hull_meV_per_atom": 8, "magnetic_order": "antiferromagnetic"}, "notes_on_the_results": {"notes": ["The remaining notes are on the crystal's structure and ground state.", "Learned potentials relaxed some other structures of this formula and put them higher, and DFT didn't calculate them, so one may still be lower."]}, "run_times": {"this_property": ["Our DFT code, r²SCAN+U single point with Bader charges (32 atoms, 120 k-points, spin-polarised): 62 s on 16 vCPUs (AMD EPYC)."]}}